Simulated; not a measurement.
{"formula": "Cs2RuF8", "space_group": "C2/m", "property": "band gap", "method": {"name": "HSE06, without phonons or spin–orbit coupling", "program": "dft", "known_error": "In our one test on a magnet of a 4d or 5d metal HSE06's gap was about 2 eV wider than the measured one, and in 44 magnetic insulators of 3d metals it missed by 0.7 eV on average."}, "notes": ["Excitations within a partly filled d shell can absorb light far below this gap.", "Coordinates of k are in the reciprocal axes of the conventional cell.", "The remaining notes are on the crystal's structure and ground state.", "r²SCAN can choose the wrong magnetic order, or give one to a crystal that really has none."], "caution": "The crystal's structure or ground state is in some doubt; see the notes after the results.", "values": {"band_gap_eV": 3.42, "gap_type": "direct", "valence_top_at": "zone-boundary point k = (1, 0, 0)", "conduction_bottom_at": "zone-boundary point k = (1, 0, 0)", "least_direct_gap_eV": 3.42}, "structure": {"cell": {"a": 11.414, "b": 8.247, "c": 5.323, "beta": 104.91}, "sites": [["Cs", "4i", 0.3263, 0, 0.7756], ["Ru", "2a", 0, 0, 0], ["F", "4i", 0.0894, 0, 0.3465], ["F", "4i", 0.435, 0, 0.3374], ["F", "8j", 0.1036, 0.1604, 0.9319]], "relaxed_in": "r²SCAN", "starting_structure": "a calculated one from the Alexandria database"}, "ground_state": {"method": "r²SCAN", "program": "dft", "energy_above_hull_meV_per_atom": 47, "band_gap_eV": 1.96, "magnetic_order": "ferromagnetic", "kind_of_order_is_decided_in_this_method": false}, "notes_on_the_results": {"notes": ["Both edges belong to the minority spin.", "The valence bands are as high at the zone-boundary point k = (0.5, 0.5, 0), to within 0.01 eV.", "The remaining notes are on the crystal's structure and ground state.", "The magnetic order is undecided, since the lowest states are too close to rank with confidence.", "The ground state leaves out spin–orbit coupling, which is strong on Ru, and can change or remove the moments, and with them the order and any gap."]}, "run_times": {"this_property": ["HSE06 single point with band energies (11 atoms, 36 k-points, bands at 5 k-points, spin-polarised): 32 s on 16 vCPUs (Intel Xeon)."]}}